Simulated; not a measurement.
{"formula": "RbPa3S6", "space_group": "P2_1/m", "property": "orbital make-up of the electronic states", "method": {"name": "r²SCAN+rVV10, with Löwdin's projections of the states", "program": "our DFT code", "known_error": "In our tests on 61 crystals, our DFT code and VASP agreed within 0.05 eV on a centre and 1 point on a share nine times in ten, but another choice of orbitals often changes a share by 10 to 60% of itself, and typically moves a centre by 0.1 eV, or by 0.3 for an early metal's d and 0.7 for a metal's p."}, "notes": ["Our DFT code projects the states on free atoms' orbitals, made orthogonal by Löwdin's method, and our own script averages over energy, so counts and shares are approximate.", "A shell's centre is the mean energy of the middle 80% of its filled states, over all its element's atoms, and its marks are the means around their 10% and 90% points. Its count includes its share of the bonds, so a formally empty shell has one too.", "Energies are from the Fermi level, and states are counted down to −12 eV, or −17 for Rb 4p, Pa 6d and S 3p. A shell may have gaps between its marks, so its centre is a mean and needn't be a level. Weight in a distant band can pull a mark far out, and the centre too.", "In reality the 5f states of Pa are much changed by spin–orbit coupling and by correlation, which are left out, so their figures are only a rough guide.", "Densities of states are of both spins, and are converged to about 5%, except beside narrow peaks and in dips. Those at the Fermi level are averaged over about 0.1 eV, so beside a steep edge they take in its tail.", "The empty d shell of Rb isn't projected on, though those of Ca, Sr and Ba are. So the other atoms' figures take in part of that weight, and can read up to about a fifth higher than they would beside one of those three.", "The rest of the states lies in shells that aren't named, such as most elements' outer s, or in no orbital, as between the atoms. Most metals' empty p shells aren't projected on, so their neighbours' counts and shares take in part of that weight.", "The d shell of Pa is wide enough to take in part of the neighbours' states, so its weight in the filled states and at the Fermi level can be too high.", "These states are calculated without spin–orbit coupling, which would split Rb 4p.", "The remaining notes are on the crystal's structure and ground state.", "Few compounds of Pa have been made, so a missing competing phase is likelier than usual.", "A partly filled 5f shell has several states in r²SCAN, and a calculation can end in one that is up to 0.1 eV per atom above the lowest, with another gap and another ranking of the magnetic orders.", "r²SCAN puts the filled 5f levels of protactinium too high and the empty ones too low, which can close a gap, and then makes its magnetic order unreliable.", "r²SCAN+rVV10 can give a metal moments that are too large, or that the real one lacks, and can choose the wrong order."], "caution": "The crystal's structure or ground state is in some doubt; see the notes after the results.", "structure": {"cell": {"a": 11.401, "b": 4.087, "c": 11.607, "beta": 107.7}, "sites": [["Rb", "2e", 0.0823, 0.25, 0.1906], ["Pa", "2e", 0.1633, 0.25, 0.5739], ["Pa", "2e", 0.4988, 0.25, 0.335], ["Pa", "2e", 0.6803, 0.25, 0.0113], ["S", "2e", 0.1561, 0.25, 0.9384], ["S", "2e", 0.3737, 0.25, 0.5089], ["S", "2e", 0.4735, 0.25, 0.0922], ["S", "2e", 0.6701, 0.25, 0.7667], ["S", "2e", 0.734, 0.25, 0.2743], ["S", "2e", 0.9274, 0.25, 0.5896]], "relaxed_in": "r²SCAN+rVV10", "starting_structure": "a calculated one from the Alexandria database"}, "values": {"filled_shells": {"Rb 4p": {"electrons_per_atom": 6.0, "centre_eV": -11.91, "lower_mark_eV": -12.3, "upper_mark_eV": -11.8}, "Pa 6d": {"electrons_per_atom": 2.4, "centre_eV": null, "lower_mark_eV": null, "upper_mark_eV": -2.2}, "Pa 5f": {"electrons_per_atom": 1.8, "centre_eV": -1.51, "lower_mark_eV": -4.2, "upper_mark_eV": -0.1}, "S 3p": {"electrons_per_atom": 4.5, "centre_eV": -4.11, "lower_mark_eV": -5.7, "upper_mark_eV": -2.9}}, "states_at_the_fermi_level_per_eV_per_atom": 0.57, "mean_states_per_eV_per_atom_in_ranges_from_the_fermi_level": {"−1.5 to 0 eV": 0.27, "−0.3 to 0 eV": 0.62, "0 to 0.3 eV": 0.77, "0 to 1.5 eV": 2.05}, "shares_at_the_fermi_level_percent": {"Pa 5f": 81, "Pa 6d": 12, "S 3p": 3, "the rest": 3}, "states_at_the_fermi_level_per_eV_per_atom_of_its_element": {"Pa 6d": 0.23, "Pa 5f": 1.55, "S 3p": 0.033}}, "ground_state": {"method": "r²SCAN+rVV10", "program": "our DFT code", "energy_above_hull_meV_per_atom": 66, "magnetic_order": "ferromagnetic"}, "notes_on_the_results": {"notes": ["Part of Pa 6d lies far down, among the s bands, which pull its lower mark down to −13.8 eV, and can pull its centre too, which comes out at −5.83 eV, so neither is given as a value.", "Within 1.5 eV of the Fermi level the density of states, per eV and atom and averaged over about 0.1 eV, is highest (2.90) at +1.20 eV. Unaveraged, it is under 0.002, as in a gap or a very light band, from about −2.42 to −0.57 eV.", "The remaining notes are on the crystal's structure and ground state.", "The ground state's moments on protactinium are the spins alone, without the orbital moments that spin–orbit coupling brings. The real moments on protactinium, and their order, may be quite different, or they may vanish."]}, "run_times": {"this_property": ["Our DFT code, r²SCAN+rVV10 single point with density of states (20 atoms, 144 k-points, 576-point k-mesh for the density of states, spin-polarised): 6.2 min on 16 vCPUs (Intel Xeon)."]}}